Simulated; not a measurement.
{"formula": "Au3In2Sb2", "space_group": "C2/m", "property": "optical response and colour of a metal", "method": {"name": "r²SCAN", "program": "dft", "known_error": "In our tests on 21 metals, its reflectance near 633 nm missed the measured one by 4 percentage points in the median, but by 19 to 28 in copper, TiN and AuAl₂, and in an earlier test by 38 in VN."}, "notes": ["The spectrum is that of independent particles, without local fields or spin–orbit coupling. The free electrons' damping isn't calculated, but taken as 0.1 eV. The transitions between bands are smeared by 0.1 eV, and their lifetimes, which would smooth peaks and dips, are left out.", "A reflectance is a flat surface's at normal incidence, and the colour is that of its mirror reflection in daylight. They and ε are means over polarisations. The film is free-standing and has that mean ε, and the sunlight is AM1.5G. The sphere is far smaller than the wavelength, and a value for a range is a mean over photon energy.", "r²SCAN puts the filled d bands of Au too high, so any transitions from them begin too low, in a true metal by some tenths of an eV.", "The lowest plasmon is taken as the first energy at which ε₁ rises through zero with an ε₂ under 2, or under 5 if that zero is sharp. The strongest peak of energy loss can lie far higher. Over 8 eV ε₁ often grazes zero, so the plasmon can be many eV wide, and another zero could have counted. Its energy hasn't been tested against measurement."], "structure": {"cell": {"a": 13.009, "b": 4.443, "c": 6.915, "beta": 122.56}, "sites": [["Au", "2a", 0, 0, 0], ["Au", "4i", 0.2703, 0, 0.2882], ["In", "4i", 0.3648, 0, 0.0117], ["Sb", "4i", 0.1046, 0, 0.4686]], "relaxed_in": "r²SCAN", "starting_structure": "a guess, made by putting other elements into another crystal's structure, and relaxing or resizing it with learned potentials"}, "values": {"unscreened_plasma_energy_of_free_electrons_eV": 5.67, "least_unscreened_plasma_energy_over_polarisations_eV": 4.82, "polarisation_of_plasmon_and_onset": "in the direction in which the crystal conducts best", "lowest_plasmon_eV": 12.02, "interband_onset_eV": null, "reflectance_percent": {"450 nm": 68, "550 nm": 67, "633 nm": 66, "650 nm": 66}, "permittivity_at_633_nm": {"ε1": -11, "ε2": 26}, "interband_ε2": {"0.5 eV": 62, "0.75 eV": 58, "1 eV": 41, "1.25 eV": 35, "1.5 eV": 34, "2 eV": 25, "3 eV": 12, "5 eV": 4.4}, "plasmonic_quality_−ε1/ε2_at_633_nm": 0.41, "colour_CIELAB": {"L*": 85, "a*": -1, "b*": -1, "C*": 1}, "sunlight_absorbed_by_an_opaque_piece_percent": 30, "daylight_through_a_10_nm_film_percent": 17, "width_of_hyperbolic_range_eV": 0.0, "absorption_of_a_small_sphere_in_water_um2_per_um3": {"400 to 700 nm": 12, "700 to 1350 nm": 3.8}, "mean_interband_ε2_from_800_to_2500_nm": 45}, "ground_state": {"method": "r²SCAN", "program": "dft", "energy_above_hull_meV_per_atom": 10, "magnetic_order": "none"}, "notes_on_the_results": {"notes": ["The free electrons' plasma energy is 5.67 eV (6.3 along b, 5.8 at 22° from c and 4.8 at 55° from a). The plasmon is given for light polarised in the direction in which the crystal conducts best. With the transitions between bands, the lowest plasmon lies at 12.02 eV, where that polarisation's ε₁ rises through zero and ε₂, with the free electrons' part, is 1.3.", "For light polarised in the direction in which the crystal conducts best, the ε₂ of the transitions between bands is already over 1 at 0.3 eV, the lowest energy that is looked at, so no onset is given. A clear window, in which it stays under 1 just above the plasmon, is looked for only where the plasmon lies under 5 eV.", "At 633 nm, by axis, ε is −21 + 29i at 25° from a, −6.6 + 26i at 58° from c and −4.8 + 23i along b. Depending on the polarisation, the reflectance runs from 60 to 74%, a contrast of 14 points.", "The absorption of a small sphere of it in water has no strong, clear peak between 0.5 and 5 eV, but rises to 121 μm² per μm³ by 5 eV. The sphere's plasmon needs ε₁ near −3.5 and a small ε₂."]}, "run_times": {"this_property": ["r²SCAN single point with independent-particle optics (7 atoms, 384 k-points, 96-point k-mesh for the optics, 106 bands, k·p interpolation between the k-points): 1.8 min on 4 vCPUs (AMD EPYC)."]}}